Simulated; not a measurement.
{"formula": "Mg2ScPN4", "space_group": "Pmn2_1", "property": "elastic stiffness", "method": {"name": "r²SCAN, from the stresses under strains of about 1% with the atoms relaxed, at 0 K", "program": "dft", "known_error": "In our tests of r²SCAN on semiconductors and insulators without moments, the bulk modulus was typically 6% from the measured one (167 crystals), and the shear modulus 4%, mostly too high (57)."}, "notes": ["The constants are the independent ones, in Voigt's notation, with x along a and y in the plane of a and b.", "The first three moduli are a polycrystal's, as Hill's means of Reuss's and Voigt's bounds, and they give the sound speeds and the Debye temperature. The hydrostatic bulk modulus is a single crystal's, in the limit of zero pressure. The minimum conductivity is Cahill's estimate of what vibrations alone would carry in the same solid fully disordered, at high temperature, and isn't the crystal's.", "An elastically stable crystal can still have unstable vibrations.", "The remaining notes are on the crystal's structure and ground state.", "The gap in r²SCAN is typically 20 to 30% too narrow, by our tests."], "structure": {"cell": {"a": 6.576, "b": 5.624, "c": 5.061}, "sites": [["Mg", "4b", 0.2466, 0.1687, 0], ["Sc", "2a", 0, 0.3514, 0.4945], ["P", "2a", 0, 0.6761, 0.0139], ["N", "2a", 0, 0.3913, 0.9169], ["N", "2a", 0, 0.6855, 0.3401], ["N", "4b", 0.2111, 0.8102, 0.9113]], "relaxed_in": "r²SCAN", "starting_structure": "a calculated one from the Alexandria database"}, "values": {"bulk_modulus_GPa": 154, "shear_modulus_GPa": 73.7, "young_modulus_GPa": 191, "poisson_ratio": 0.29, "elastically_stable": true, "elastic_constants_GPa": {"C11": 266, "C12": 131, "C13": 123, "C22": 244, "C23": 92.1, "C33": 207, "C44": 76.3, "C55": 97.5, "C66": 78.2}, "density_g_per_cm3": 3.2, "hydrostatic_bulk_modulus_GPa": 152, "bulk_modulus_bounds_GPa": [152, 157], "shear_modulus_bounds_GPa": [72.2, 75.2], "universal_anisotropy_index": 0.24, "bulk_over_shear_modulus": 2.09, "young_moduli_along_x_y_z_GPa": [165, 173, 145], "linear_compressibilities_along_x_y_z_per_TPa": [1.2, 2.28, 3.1], "longitudinal_sound_speed_km_per_s": 8.88, "transverse_sound_speed_km_per_s": 4.8, "mean_sound_speed_km_per_s": 5.35, "debye_temperature_K": 702, "minimum_lattice_thermal_conductivity_W_per_m_K": 2.0}, "ground_state": {"method": "r²SCAN", "program": "dft", "energy_above_hull_meV_per_atom": 92, "magnetic_order": "none"}, "run_times": {"this_property": ["r²SCAN relaxation in a fixed cell for the elastic constants, 7 runs (16 atoms, 96 k-points): from 14 s to 40 s (both of those: 5 steps) on 16 vCPUs, summing to 2.9 min."]}}